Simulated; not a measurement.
{"series": "Core levels of the products of the adsorption of Sn(NMe2)4 on monoclinic HfO₂(-111)", "what_changes": "how the surface is ended", "about": "These values are gathered from the members' own records, and the series may have further members that aren't given here. A pair of members is compared in the methods that have both. The methods disagree on it if two put it in opposite orders, each by more than any stated margin, and it's otherwise too close to tell if one is within that margin. Signs are counted likewise. A percentage is null where the mean size is within the margin. Agreement between methods doesn't show that they're right.", "quantities": [{"quantity": "Sn 3d5/2 binding energy from the clean face's vacuum level, in eV", "methods_and_checks": ["Plane-wave PAW DFT in VASP 6.6.1, as the difference of total energies with and without a core hole, corrected on a surface for the hole's periodic images. Each functional takes the same structure, which r²SCAN+rVV10 in our DFT code relaxed, mostly from a learned potential's proposal. Each element's binding energies are tied to one measured line, so the functionals' agreement on their size shows little, and it's their changes between members that test them. The runs have a frozen core, and on our test molecules r²SCAN's 2p shifts of Al, Si, P and S were on average 6 to 7% larger than all-electron PySCF's, by up to 0.6 eV, and some metals' were off by as large a share or more. A small shift whose initial- and final-state parts nearly cancel can be off by a larger one. A member with unlike atoms of an element gives the sort that its note names. Unless the quantity names an element, that atom can be of another element from one member to the next, as the one that binds comes first. Outside metals each face has its own zero, its vacuum level, so a change of binding energy between faces includes that of their potentials, and spectra wouldn't show it as it stands. Members can differ in their site and coverage, and their own records have the known errors."], "members": [{"member": "hydroxylated monoclinic HfO₂(-111), with 2.3 terminal OH and 2.3 bridging OH per nm²", "note": "3d5/2 of Sn in C8H25N4Sn, bonded to 4 N, and to 2 O of the surface; its sort is unchecked against measurements", "r²SCAN": 491.95, "HSE06": 492.14, "PBEsol": 491.65}, {"member": "hydroxylated monoclinic HfO₂(-111), with 2.3 terminal OH, 2.3 bridging OH and 2.3 H₂O per nm²", "note": "3d5/2 of Sn in C8H25N4Sn, bonded to 4 N, and to 2 O of the surface; its sort is unchecked against measurements", "r²SCAN": 491.26, "HSE06": 491.42, "PBEsol": 491.0}], "agreement": {"margin": 0.1, "all methods": {"on_each_member's_sign": {"agree": 2, "disagree": 0}, "on_each_pair's_order": {"agree": 1, "disagree": 0}}, "HSE06 against r²SCAN": {"on_each_member's_sign": {"agree": 2, "disagree": 0}, "on_each_pair's_order": {"agree": 1, "disagree": 0}, "mean_difference": 0.175, "mean_absolute_difference_as_percent_of_the_mean_size": 0.0, "mean_absolute_difference_in_changes_between_members_as_percent_of_their_mean_size": 4.3}, "PBEsol against r²SCAN": {"on_each_member's_sign": {"agree": 2, "disagree": 0}, "on_each_pair's_order": {"agree": 1, "disagree": 0}, "mean_difference": -0.28, "mean_absolute_difference_as_percent_of_the_mean_size": 0.1, "mean_absolute_difference_in_changes_between_members_as_percent_of_their_mean_size": 5.8}}}, {"quantity": "shift from free Sn(NMe2)4's Sn bonded to 4 N, in eV", "methods_and_checks": ["Plane-wave PAW DFT in VASP 6.6.1, as the difference of total energies with and without a core hole, corrected on a surface for the hole's periodic images. Each functional takes the same structure, which r²SCAN+rVV10 in our DFT code relaxed, mostly from a learned potential's proposal. Each element's binding energies are tied to one measured line, so the functionals' agreement on their size shows little, and it's their changes between members that test them. The runs have a frozen core, and on our test molecules r²SCAN's 2p shifts of Al, Si, P and S were on average 6 to 7% larger than all-electron PySCF's, by up to 0.6 eV, and some metals' were off by as large a share or more. A small shift whose initial- and final-state parts nearly cancel can be off by a larger one. A member with unlike atoms of an element gives the sort that its note names. Unless the quantity names an element, that atom can be of another element from one member to the next, as the one that binds comes first. Outside metals each face has its own zero, its vacuum level, so a change of binding energy between faces includes that of their potentials, and spectra wouldn't show it as it stands. Members can differ in their site and coverage, and their own records have the known errors."], "members": [{"member": "hydroxylated monoclinic HfO₂(-111), with 2.3 terminal OH and 2.3 bridging OH per nm²", "note": "3d5/2 of Sn in C8H25N4Sn, bonded to 4 N, and to 2 O of the surface; counted from free Sn(NMe2)4's Sn bonded to 4 N; its sort is unchecked against measurements", "r²SCAN": 0.47, "HSE06": 0.55, "PBEsol": 0.32}, {"member": "hydroxylated monoclinic HfO₂(-111), with 2.3 terminal OH, 2.3 bridging OH and 2.3 H₂O per nm²", "note": "3d5/2 of Sn in C8H25N4Sn, bonded to 4 N, and to 2 O of the surface; counted from free Sn(NMe2)4's Sn bonded to 4 N; its sort is unchecked against measurements", "r²SCAN": -0.22, "HSE06": -0.16, "PBEsol": -0.33}], "agreement": {"margin": 0.1, "all methods": {"on_each_member's_sign": {"agree": 2, "disagree": 0}, "on_each_pair's_order": {"agree": 1, "disagree": 0}}, "HSE06 against r²SCAN": {"on_each_member's_sign": {"agree": 2, "disagree": 0}, "on_each_pair's_order": {"agree": 1, "disagree": 0}, "mean_difference": 0.07, "mean_absolute_difference_as_percent_of_the_mean_size": 20.3, "mean_absolute_difference_in_changes_between_members_as_percent_of_their_mean_size": 2.9}, "PBEsol against r²SCAN": {"on_each_member's_sign": {"agree": 2, "disagree": 0}, "on_each_pair's_order": {"agree": 1, "disagree": 0}, "mean_difference": -0.13, "mean_absolute_difference_as_percent_of_the_mean_size": 37.7, "mean_absolute_difference_in_changes_between_members_as_percent_of_their_mean_size": 5.8}}}, {"quantity": "N 1s binding energy from the clean face's vacuum level, in eV", "methods_and_checks": ["Plane-wave PAW DFT in VASP 6.6.1, as the difference of total energies with and without a core hole, corrected on a surface for the hole's periodic images. Each functional takes the same structure, which r²SCAN+rVV10 in our DFT code relaxed, mostly from a learned potential's proposal. Each element's binding energies are tied to one measured line, so the functionals' agreement on their size shows little, and it's their changes between members that test them. The runs have a frozen core, and on our test molecules r²SCAN's 2p shifts of Al, Si, P and S were on average 6 to 7% larger than all-electron PySCF's, by up to 0.6 eV, and some metals' were off by as large a share or more. A small shift whose initial- and final-state parts nearly cancel can be off by a larger one. A member with unlike atoms of an element gives the sort that its note names. Unless the quantity names an element, that atom can be of another element from one member to the next, as the one that binds comes first. Outside metals each face has its own zero, its vacuum level, so a change of binding energy between faces includes that of their potentials, and spectra wouldn't show it as it stands. Members can differ in their site and coverage, and their own records have the known errors."], "members": [{"member": "hydroxylated monoclinic HfO₂(-111), with 2.3 terminal OH and 2.3 bridging OH per nm²", "note": "1s of N in C8H25N4Sn, bonded to 2 C and Sn, and to Hf of the surface; its sort is unchecked against measurements", "r²SCAN": 403.36, "HSE06": 403.46, "PBEsol": 403.49}, {"member": "hydroxylated monoclinic HfO₂(-111), with 2.3 terminal OH, 2.3 bridging OH and 2.3 H₂O per nm²", "note": "1s of N in C8H25N4Sn, bonded to 2 C and Sn, and to Hf of the surface; its sort is unchecked against measurements", "r²SCAN": 402.95, "HSE06": 403.04, "PBEsol": 403.07}], "agreement": {"margin": 0.1, "all methods": {"on_each_member's_sign": {"agree": 2, "disagree": 0}, "on_each_pair's_order": {"agree": 1, "disagree": 0}}, "HSE06 against r²SCAN": {"on_each_member's_sign": {"agree": 2, "disagree": 0}, "on_each_pair's_order": {"agree": 1, "disagree": 0}, "mean_difference": 0.095, "mean_absolute_difference_as_percent_of_the_mean_size": 0.0, "mean_absolute_difference_in_changes_between_members_as_percent_of_their_mean_size": 2.4}, "PBEsol against r²SCAN": {"on_each_member's_sign": {"agree": 2, "disagree": 0}, "on_each_pair's_order": {"agree": 1, "disagree": 0}, "mean_difference": 0.125, "mean_absolute_difference_as_percent_of_the_mean_size": 0.0, "mean_absolute_difference_in_changes_between_members_as_percent_of_their_mean_size": 2.4}}}, {"quantity": "shift from free Sn(NMe2)4's N bonded to 2 C and Sn, in eV", "methods_and_checks": ["Plane-wave PAW DFT in VASP 6.6.1, as the difference of total energies with and without a core hole, corrected on a surface for the hole's periodic images. Each functional takes the same structure, which r²SCAN+rVV10 in our DFT code relaxed, mostly from a learned potential's proposal. Each element's binding energies are tied to one measured line, so the functionals' agreement on their size shows little, and it's their changes between members that test them. The runs have a frozen core, and on our test molecules r²SCAN's 2p shifts of Al, Si, P and S were on average 6 to 7% larger than all-electron PySCF's, by up to 0.6 eV, and some metals' were off by as large a share or more. A small shift whose initial- and final-state parts nearly cancel can be off by a larger one. A member with unlike atoms of an element gives the sort that its note names. Unless the quantity names an element, that atom can be of another element from one member to the next, as the one that binds comes first. Outside metals each face has its own zero, its vacuum level, so a change of binding energy between faces includes that of their potentials, and spectra wouldn't show it as it stands. Members can differ in their site and coverage, and their own records have the known errors."], "members": [{"member": "hydroxylated monoclinic HfO₂(-111), with 2.3 terminal OH and 2.3 bridging OH per nm²", "note": "1s of N in C8H25N4Sn, bonded to 2 C and Sn, and to Hf of the surface; counted from free Sn(NMe2)4's N bonded to 2 C and Sn; its sort is unchecked against measurements", "r²SCAN": -0.02, "HSE06": 0.02, "PBEsol": -0.06}, {"member": "hydroxylated monoclinic HfO₂(-111), with 2.3 terminal OH, 2.3 bridging OH and 2.3 H₂O per nm²", "note": "1s of N in C8H25N4Sn, bonded to 2 C and Sn, and to Hf of the surface; counted from free Sn(NMe2)4's N bonded to 2 C and Sn; its sort is unchecked against measurements", "r²SCAN": -0.43, "HSE06": -0.4, "PBEsol": -0.48}], "agreement": {"margin": 0.1, "all methods": {"on_each_member's_sign": {"agree": 1, "disagree": 0, "too_close_to_tell": 1}, "on_each_pair's_order": {"agree": 1, "disagree": 0}}, "HSE06 against r²SCAN": {"on_each_member's_sign": {"agree": 1, "disagree": 0, "too_close_to_tell": 1}, "on_each_pair's_order": {"agree": 1, "disagree": 0}, "mean_difference": 0.035, "mean_absolute_difference_as_percent_of_the_mean_size": 15.6, "mean_absolute_difference_in_changes_between_members_as_percent_of_their_mean_size": 2.4}, "PBEsol against r²SCAN": {"on_each_member's_sign": {"agree": 1, "disagree": 0, "too_close_to_tell": 1}, "on_each_pair's_order": {"agree": 1, "disagree": 0}, "mean_difference": -0.045, "mean_absolute_difference_as_percent_of_the_mean_size": 20.0, "mean_absolute_difference_in_changes_between_members_as_percent_of_their_mean_size": 2.4}}}, {"quantity": "C 1s binding energy from the clean face's vacuum level, in eV", "methods_and_checks": ["Plane-wave PAW DFT in VASP 6.6.1, as the difference of total energies with and without a core hole, corrected on a surface for the hole's periodic images. Each functional takes the same structure, which r²SCAN+rVV10 in our DFT code relaxed, mostly from a learned potential's proposal. Each element's binding energies are tied to one measured line, so the functionals' agreement on their size shows little, and it's their changes between members that test them. The runs have a frozen core, and on our test molecules r²SCAN's 2p shifts of Al, Si, P and S were on average 6 to 7% larger than all-electron PySCF's, by up to 0.6 eV, and some metals' were off by as large a share or more. A small shift whose initial- and final-state parts nearly cancel can be off by a larger one. A member with unlike atoms of an element gives the sort that its note names. Unless the quantity names an element, that atom can be of another element from one member to the next, as the one that binds comes first. Outside metals each face has its own zero, its vacuum level, so a change of binding energy between faces includes that of their potentials, and spectra wouldn't show it as it stands. Members can differ in their site and coverage, and their own records have the known errors."], "members": [{"member": "hydroxylated monoclinic HfO₂(-111), with 2.3 terminal OH and 2.3 bridging OH per nm²", "note": "1s of C in C8H25N4Sn, bonded to 3 H and N; its sort is unchecked against measurements", "r²SCAN": 290.56, "HSE06": 290.62, "PBEsol": 290.49}, {"member": "hydroxylated monoclinic HfO₂(-111), with 2.3 terminal OH, 2.3 bridging OH and 2.3 H₂O per nm²", "note": "1s of C in C8H25N4Sn, bonded to 3 H and N; the mean of 6 at 290.21 and 2 at 290.83 in r²SCAN; its sort is unchecked against measurements", "r²SCAN": 290.36, "HSE06": 290.41, "PBEsol": 290.3}], "agreement": {"margin": 0.1, "all methods": {"on_each_member's_sign": {"agree": 2, "disagree": 0}, "on_each_pair's_order": {"agree": 1, "disagree": 0}}, "HSE06 against r²SCAN": {"on_each_member's_sign": {"agree": 2, "disagree": 0}, "on_each_pair's_order": {"agree": 1, "disagree": 0}, "mean_difference": 0.055, "mean_absolute_difference_as_percent_of_the_mean_size": 0.0, "mean_absolute_difference_in_changes_between_members_as_percent_of_their_mean_size": 5.0}, "PBEsol against r²SCAN": {"on_each_member's_sign": {"agree": 2, "disagree": 0}, "on_each_pair's_order": {"agree": 1, "disagree": 0}, "mean_difference": -0.065, "mean_absolute_difference_as_percent_of_the_mean_size": 0.0, "mean_absolute_difference_in_changes_between_members_as_percent_of_their_mean_size": 5.0}}}, {"quantity": "shift from free Sn(NMe2)4's C bonded to 3 H and N, in eV", "methods_and_checks": ["Plane-wave PAW DFT in VASP 6.6.1, as the difference of total energies with and without a core hole, corrected on a surface for the hole's periodic images. Each functional takes the same structure, which r²SCAN+rVV10 in our DFT code relaxed, mostly from a learned potential's proposal. Each element's binding energies are tied to one measured line, so the functionals' agreement on their size shows little, and it's their changes between members that test them. The runs have a frozen core, and on our test molecules r²SCAN's 2p shifts of Al, Si, P and S were on average 6 to 7% larger than all-electron PySCF's, by up to 0.6 eV, and some metals' were off by as large a share or more. A small shift whose initial- and final-state parts nearly cancel can be off by a larger one. A member with unlike atoms of an element gives the sort that its note names. Unless the quantity names an element, that atom can be of another element from one member to the next, as the one that binds comes first. Outside metals each face has its own zero, its vacuum level, so a change of binding energy between faces includes that of their potentials, and spectra wouldn't show it as it stands. Members can differ in their site and coverage, and their own records have the known errors."], "members": [{"member": "hydroxylated monoclinic HfO₂(-111), with 2.3 terminal OH and 2.3 bridging OH per nm²", "note": "1s of C in C8H25N4Sn, bonded to 3 H and N; counted from free Sn(NMe2)4's C bonded to 3 H and N; its sort is unchecked against measurements", "r²SCAN": -0.41, "HSE06": -0.36, "PBEsol": -0.45}, {"member": "hydroxylated monoclinic HfO₂(-111), with 2.3 terminal OH, 2.3 bridging OH and 2.3 H₂O per nm²", "note": "1s of C in C8H25N4Sn, bonded to 3 H and N; the mean of 6 at -0.76 and 2 at -0.14 in r²SCAN; counted from free Sn(NMe2)4's C bonded to 3 H and N; its sort is unchecked against measurements", "r²SCAN": -0.6, "HSE06": -0.57, "PBEsol": -0.64}], "agreement": {"margin": 0.1, "all methods": {"on_each_member's_sign": {"agree": 2, "disagree": 0}, "on_each_pair's_order": {"agree": 1, "disagree": 0}}, "HSE06 against r²SCAN": {"on_each_member's_sign": {"agree": 2, "disagree": 0}, "on_each_pair's_order": {"agree": 1, "disagree": 0}, "mean_difference": 0.04, "mean_absolute_difference_as_percent_of_the_mean_size": 7.9, "mean_absolute_difference_in_changes_between_members_as_percent_of_their_mean_size": 10.5}, "PBEsol against r²SCAN": {"on_each_member's_sign": {"agree": 2, "disagree": 0}, "on_each_pair's_order": {"agree": 1, "disagree": 0}, "mean_difference": -0.04, "mean_absolute_difference_as_percent_of_the_mean_size": 7.9, "mean_absolute_difference_in_changes_between_members_as_percent_of_their_mean_size": 0.0}}}, {"quantity": "shift from the substrate's own line, of a surface atom that the species has changed, in eV", "methods_and_checks": ["Plane-wave PAW DFT in VASP 6.6.1, as the difference of total energies with and without a core hole, corrected on a surface for the hole's periodic images. Each functional takes the same structure, which r²SCAN+rVV10 in our DFT code relaxed, mostly from a learned potential's proposal. Each element's binding energies are tied to one measured line, so the functionals' agreement on their size shows little, and it's their changes between members that test them. The runs have a frozen core, and on our test molecules r²SCAN's 2p shifts of Al, Si, P and S were on average 6 to 7% larger than all-electron PySCF's, by up to 0.6 eV, and some metals' were off by as large a share or more. A small shift whose initial- and final-state parts nearly cancel can be off by a larger one. A member with unlike atoms of an element gives the sort that its note names. Unless the quantity names an element, that atom can be of another element from one member to the next, as the one that binds comes first. Outside metals each face has its own zero, its vacuum level, so a change of binding energy between faces includes that of their potentials, and spectra wouldn't show it as it stands. Members can differ in their site and coverage, and their own records have the known errors."], "members": [{"member": "hydroxylated monoclinic HfO₂(-111), with 2.3 terminal OH and 2.3 bridging OH per nm²", "note": "4f7/2 of surface Hf bonded to 6 O, and to N of the species; its sort is unchecked against measurements", "r²SCAN": 0.15, "HSE06": 0.18, "PBEsol": 0.12}, {"member": "hydroxylated monoclinic HfO₂(-111), with 2.3 terminal OH, 2.3 bridging OH and 2.3 H₂O per nm²", "note": "4f7/2 of surface Hf bonded to 6 O, and to N of the species; its sort is unchecked against measurements", "r²SCAN": 0.06, "HSE06": 0.11, "PBEsol": 0.04}], "agreement": {"margin": 0.1, "all methods": {"on_each_member's_sign": {"agree": 1, "disagree": 0, "too_close_to_tell": 1}, "on_each_pair's_order": {"agree": 0, "disagree": 0, "too_close_to_tell": 1}}, "HSE06 against r²SCAN": {"on_each_member's_sign": {"agree": 1, "disagree": 0, "too_close_to_tell": 1}, "on_each_pair's_order": {"agree": 0, "disagree": 0, "too_close_to_tell": 1}, "mean_difference": 0.04, "mean_absolute_difference_as_percent_of_the_mean_size": 38.1, "mean_absolute_difference_in_changes_between_members_as_percent_of_their_mean_size": null}, "PBEsol against r²SCAN": {"on_each_member's_sign": {"agree": 1, "disagree": 0, "too_close_to_tell": 1}, "on_each_pair's_order": {"agree": 0, "disagree": 0, "too_close_to_tell": 1}, "mean_difference": -0.025, "mean_absolute_difference_as_percent_of_the_mean_size": 23.8, "mean_absolute_difference_in_changes_between_members_as_percent_of_their_mean_size": null}}}]}